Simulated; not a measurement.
{"reaction": "Ru(OAc)3 → Ru(OAc)2 + OAc", "what": "Loss of OAc from tris(acetato)ruthenium as a radical, in the gas", "ligands": {"OAc": "acetato"}, "about": "Each species is calculated as one uncharged molecule in vacuum, in its lowest form found, whatever its form in a real solid, liquid or vapour. Molecules are chosen to fill series, and some have never been made.", "series": ["Loss of OAc from M(OAc)3 as a radical, in the gas", "Loss of X from RuX3 as a radical, in the gas"], "method": {"program": "The DFT code, in Gaussian basis sets, with all electrons and scalar relativity (X2C).", "structures": "Shapes, conformers and spins were searched with the learned potential OrbMol-v2. The lowest few of each spin were then relaxed in PBE0-D3(BJ), which also gave the harmonic vibrations. That used x2c-TZVPPall on C and H, and the energies' basis on other atoms.", "energies": "Single points on those structures, each with a search for lower electronic states, in x2c-TZVPPall (quadruple zeta from K on) with added diffuse functions, and with no counterpoise correction. Open shells are unrestricted, and so is a singlet where that lowers it. Each species has the spin that is lowest in ωB97M-V, which is the main method. ωB97M(2) is a double hybrid. Its second-order term can fail badly for a partly filled d shell, above all in the first row.", "thermal_terms": "An ideal gas at 1 bar, of rigid rotors with PBE0-D3(BJ)'s unscaled harmonic vibrations. The entropy of modes under about 100 cm⁻¹ is damped by Grimme's formula. Only one conformer counts, so entropies and free energies of floppy molecules are rough. All the methods share these terms, and the spin–orbit shift.", "charges_and_bond_orders": "Intrinsic charges and spin populations come from the DFT code's own form of intrinsic atomic orbitals, and bond orders are Wiberg–Mayer indices in similar orbitals.", "spin_orbit_coupling": "Its shift is that of self-consistent two-component PBE0, in a triple-zeta basis with spin–orbit core potentials on heavy atoms. A light degenerate radical has its first-order lowering instead, and a free F, Cl or Br atom has its hydride's shift plus that lowering (an atom's from the DFT code's built-in PBE atom)."}, "check_against_measurements": "This reaction counts as unchecked, as the check had too few cases like it. On 30 measured transition metals' bond enthalpies (nearly all to F, Cl or methyl, and none of them to Zr or Hf), ωB97M-V is off by a mean of 18 kJ/mol (4.8%), and passes the marks that were set beforehand.", "check_of_the_search": "Of 139 random reactions that were searched again, with 2.5 times the effort and other random starts, 0 of 263 species and 2 of 32 saddles came out over 4 kJ/mol lower. The largest fall in a barrier was 41 kJ/mol (13%). The reaction enthalpies moved by a mean of 0.1 kJ/mol (0.04%). That leaves out 1 whose repeat hadn't ended.", "products_less_reactants": {"enthalpy_at_298_K_kJ_per_mol": {"ωB97M-V": 331.1, "PBE0-D3(BJ)": 308.4, "r²SCAN-D4": 321.0, "ωB97M(2)": 345.9}, "agreement": "The 4 values agree on its sign. They span 37 kJ/mol, or 11% of ωB97M-V's.", "no_value": {"CCSD(T)": "A run failed, or lacked memory."}, "its_parts_kJ_per_mol": {"ωB97M-V electronic energy": 342.8, "spin–orbit shift": 0.1, "PBE0-D3(BJ) zero-point energy": -14.2, "heating to 298 K": 2.4}, "PBE0-D3(BJ)_entropy_at_298_K_J_per_mol_K": 202, "ωB97M-V_Gibbs_energy_at_1_bar_kJ_per_mol": {"298 K": 271, "500 K": 229, "700 K": 188}, "D3(BJ)_dispersion's_part_of_PBE0's_value_kJ_per_mol": 9.5}, "the_broken_bond_in_PBE0-D3(BJ)": {"ligand": "OAc", "binds": "by 2 of its 2 possible donor atoms", "distances_Å": {"Ru–O": [2.062, 2.063]}, "sum_of_those_bonds'_orders": 0.86, "ligand's_intrinsic_charge_e": -0.42, "ligand's_Bader_charge_e": -0.53, "electronic_energy_to_part_the_unrelaxed_fragments_kJ_per_mol": 443, "their_relaxation_afterwards_kJ_per_mol": {"the rest": -116, "the ligand": -6}}, "ceilings_on_the_rate": {"method": "A rough ceiling, as no path was searched: the equilibrium constant, times the rate at which the two products would rejoin if every collision of hard spheres 5 Å across did so, and at most kT/h. A barrier to rejoining, a change of spin or the need to line up makes the real rate lower, perhaps by powers of ten. It's the forward rate alone, in the high-pressure limit, so a small molecule at a reactor's pressure can be far slower, and a surface far faster. The rates aren't checked against measurements, and an error of 10 kJ/mol changes one 8-fold at 300 °C. The methods share their entropies, whose error can be tenfold too, and isn't in the spread.", "200 °C": {"log10_of_the_rate_per_s": {"ωB97M-V": -16.2, "PBE0-D3(BJ)": -13.7, "r²SCAN-D4": -15.0, "ωB97M(2)": -17.8}, "spread_across_methods_in_powers_of_ten": 4.1, "in_ωB97M-V": {"set_by": "the products' parting", "ΔH_kJ_per_mol": 330, "log10_of_the_prefactor_of_exp(−ΔH/RT)_per_s": 20.2}}, "300 °C": {"log10_of_the_rate_per_s": {"ωB97M-V": -9.8, "PBE0-D3(BJ)": -7.7, "r²SCAN-D4": -8.9, "ωB97M(2)": -11.2}, "spread_across_methods_in_powers_of_ten": 3.4, "in_ωB97M-V": {"set_by": "the products' parting", "ΔH_kJ_per_mol": 329, "log10_of_the_prefactor_of_exp(−ΔH/RT)_per_s": 20.1}}, "400 °C": {"log10_of_the_rate_per_s": {"ωB97M-V": -5.4, "PBE0-D3(BJ)": -3.6, "r²SCAN-D4": -4.6, "ωB97M(2)": -6.5}, "spread_across_methods_in_powers_of_ten": 2.9, "in_ωB97M-V": {"set_by": "the products' parting", "ΔH_kJ_per_mol": 328, "log10_of_the_prefactor_of_exp(−ΔH/RT)_per_s": 20.0}}}, "species": [{"species": "Ru(OAc)3", "name": "tris(acetato)ruthenium", "formula": "C6H9O6Ru", "spin": "doublet", "⟨S²⟩_in_ωB97M-V": 0.753, "spins_tried": ["doublet", "quartet", "sextet"], "starts_relaxed": {"by the learned potential": 46, "by DFT, until clearly higher": 3}, "in_PBE0-D3(BJ)": {"bonds_to_the_centre": [{"ligand": "OAc", "count": 3, "binds": "by 2 of its 2 possible donor atoms", "distances_Å": {"Ru–O": [2.062, 2.063]}, "sum_of_those_bonds'_orders": 0.86, "ligand's_intrinsic_charge_e": -0.42}], "angles_degrees": {"O–Ru–O": [63, 85, 107, 167]}, "centre's_charge_e": {"intrinsic": 1.25, "Bader": 1.59}, "centre's_intrinsic_spin_population": 0.97, "dipole_moment_D": 0.13, "highest_filled_level_eV": -6.73, "orbital_gap_eV": 4.0, "zero_point_energy_kJ_per_mol": 411.0, "entropy_at_298_K_J_per_mol_K": 507, "strongest_harmonic_infrared_bands_[cm⁻¹,km/mol]": [[414, 154], [702, 290], [1445, 194], [1540, 964], [1555, 414]], "atoms_Å": "Ru 0.000 0.000 0.000; O 1.683 -0.757 -0.921; C 1.549 0.071 -1.871; C 2.475 0.089 -3.032; O 0.566 0.866 -1.784; H 2.130 -0.644 -3.764; H 3.478 -0.190 -2.717; H 2.473 1.072 -3.499; O 1.317 0.682 1.432; C 0.836 -0.130 2.278; C 1.320 -0.184 3.681; O -0.099 -0.878 1.863; H 2.363 0.124 3.732; H 0.726 0.509 4.281; H 1.189 -1.185 4.085; O -1.847 0.786 0.474; C -2.394 0.067 -0.414; C -3.851 0.134 -0.692; O -1.622 -0.697 -1.066; H -4.200 -0.813 -1.097; H -4.027 0.914 -1.437; H -4.396 0.396 0.213"}}, {"species": "Ru(OAc)2", "name": "bis(acetato)ruthenium", "formula": "C4H6O4Ru", "spin": "triplet", "⟨S²⟩_in_ωB97M-V": 2.005, "spins_tried": ["singlet", "triplet", "quintet"], "electronic_energies_of_other_low_spins_over_this_one_kJ_per_mol": {"broken-symmetry singlet (a mixture of spins, with ⟨S²⟩ = 1.00 in ωB97M-V)": {"ωB97M-V": 33.0, "PBE0-D3(BJ)": 35.3, "r²SCAN-D4": 33.4, "ωB97M(2)": 34.9}}, "starts_relaxed": {"by the learned potential": 102, "by DFT, until clearly higher": 4}, "in_PBE0-D3(BJ)": {"bonds_to_the_centre": [{"ligand": "OAc", "count": 2, "binds": "by 2 of its 2 possible donor atoms", "distances_Å": {"Ru–O": [2.07, 2.071]}, "sum_of_those_bonds'_orders": 0.83, "ligand's_intrinsic_charge_e": -0.47}], "angles_degrees": {"O–Ru–O": [63, 117, 180]}, "centre's_charge_e": {"intrinsic": 0.94, "Bader": 1.19}, "centre's_intrinsic_spin_population": 1.97, "dipole_moment_D": 0.13, "highest_filled_level_eV": -6.14, "orbital_gap_eV": 3.72, "zero_point_energy_kJ_per_mol": 271.8, "entropy_at_298_K_J_per_mol_K": 424, "strongest_harmonic_infrared_bands_[cm⁻¹,km/mol]": [[417, 140], [694, 208], [1446, 132], [1534, 636], [1565, 328]], "atoms_Å": "Ru 0.000 0.000 0.000; O 0.623 -1.498 1.286; C -0.480 -1.442 1.909; C -0.760 -2.304 3.087; O -1.321 -0.596 1.479; H -1.831 -2.375 3.258; H -0.323 -3.291 2.939; H -0.292 -1.860 3.968; O 1.319 0.590 -1.484; C 0.479 1.439 -1.911; C 0.782 2.333 -3.059; O -0.625 1.493 -1.291; H 1.295 3.223 -2.686; H 1.444 1.830 -3.761; H -0.139 2.646 -3.546"}}, {"species": "OAc", "name": "the neutral radical of the acetato ligand", "formula": "C2H3O2", "smiles": "CC([O])=O", "spin": "doublet", "⟨S²⟩_in_ωB97M-V": 0.757}], "run_times": ["search over shapes, conformers and spins, with the learned potential OrbMol-v2, 3 runs (7 to 22 atoms): 19 to 203 s each on 4 vCPUs (AMD EPYC).", "PBE0-D3(BJ) relaxations and vibrations, in the DFT code (22 atoms): 565 s on 16 vCPUs (AMD EPYC).", "single points in four functionals, with PBE0's charges and bond orders, in the DFT code (22 atoms): 292 s on 16 vCPUs (AMD EPYC).", "PBE0-D3(BJ) relaxations and vibrations, in the DFT code (15 atoms): 1,002 s on 8 vCPUs (AMD EPYC).", "single points in four functionals, with PBE0's charges and bond orders, in the DFT code, 2 runs (15 atoms): 340 to 355 s each on 8 vCPUs (AMD EPYC).", "PBE0-D3(BJ) relaxations and vibrations, in the DFT code (7 atoms): 73 s on 4 vCPUs (AMD EPYC).", "single points in four functionals, with PBE0's charges and bond orders, in the DFT code (7 atoms): 21 s on 4 vCPUs (AMD EPYC).", "PBE0 single points without and with spin–orbit coupling, in the DFT code (22 atoms): 279 s on 8 vCPUs (AMD EPYC).", "CCSD(T) in a triple-zeta basis, and MP2 in a quadruple-zeta one, in the DFT code (22 atoms): 475 s on one H200.", "PBE0 single points without and with spin–orbit coupling, in the DFT code, 2 runs (7 to 15 atoms): 17 to 133 s each on 4 vCPUs (AMD EPYC).", "CCSD(T) in a triple-zeta basis, and MP2 in a quadruple-zeta one, in the DFT code, in which at least one calculation stopped for want of memory (15 atoms): 799 s on 16 vCPUs (AMD EPYC).", "CCSD(T) in a triple-zeta basis, and MP2 in a quadruple-zeta one, in the DFT code, in which at least one calculation stopped for want of memory (15 atoms): 610 s on 32 vCPUs (AMD EPYC).", "CCSD(T) in a triple-zeta basis, and MP2 in a quadruple-zeta one, in the DFT code, 2 runs (7 atoms): 58 to 77 s each on 8 vCPUs (AMD EPYC, Intel Xeon).", "PBE0-D3(BJ) single points of the two unrelaxed fragments, in the DFT code (15 atoms): 21 s on 8 vCPUs (AMD EPYC)."]}